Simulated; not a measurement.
{"formula": "K2SnF8", "space_group": "C2/m", "property": "spin–orbit splittings at the band edges", "method": {"name": "r²SCAN with spin–orbit coupling", "program": "dft", "known_error": "In our tests on 11 semiconductors with no atom heavier than tellurium, r²SCAN's split-off energies were typically 5% under the measured ones (in Carrier and Wei, arXiv:cond-mat/0403409), while its gaps are usually too narrow, and its spin splittings have had only one test against measurement (Sakano et al., arXiv:1205.3005)."}, "notes": ["The bands, and so the gap, were made self-consistent with spin–orbit coupling, with no atom moved.", "The crystal has an inversion, which with time reversal keeps every level twofold, so no band's spins are split.", "Coordinates of k are in the reciprocal axes of the conventional cell.", "The remaining notes are on the crystal's structure and ground state.", "The gap of a halide in r²SCAN is typically 25 to 35% too narrow, by our tests."], "caution": "The crystal's structure or ground state is in some doubt; see the notes after the results.", "values": {"r²SCAN_gap_without_the_coupling_eV": 4.02, "r²SCAN_gap_with_the_coupling_eV": 4.02, "valence_top_at": "zone-boundary point k = (1, 0, 0)", "conduction_bottom_at": "near k = (0.56, 0, 0.11)", "valence_spin_splitting_meV": 0, "valence_spin_splitting_coefficient_α_eV_Å": 0, "conduction_spin_splitting_meV": 0, "conduction_spin_splitting_coefficient_α_eV_Å": 0}, "structure": {"cell": {"a": 12.282, "b": 6.039, "c": 6.638, "beta": 129.39}, "sites": [["K", "4i", 0.248, 0, 0.7369], ["Sn", "2a", 0, 0, 0], ["F", "4i", 0.1694, 0, 0.0233], ["F", "4i", 0.4274, 0, 0.3919], ["F", "8j", 0.0878, 0.2276, 0.2737]], "relaxed_in": "r²SCAN", "starting_structure": "a calculated one from the Alexandria database"}, "ground_state": {"method": "r²SCAN", "program": "dft", "energy_above_hull_meV_per_atom": 22, "magnetic_order": "none"}, "notes_on_the_results": {"notes": ["Without the coupling, neither edge is a threefold level that lies clear of the other bands, so no split-off energy is given.", "The remaining notes are on the crystal's structure and ground state.", "The crystal's relaxation moved far from the starting structure."]}, "run_times": {"this_property": ["r²SCAN+SOC single point with band energies (11 atoms, 48 k-points, with a search for the band edges over many further k-points): 15 s on 16 vCPUs (Intel Xeon)."]}}